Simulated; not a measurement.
{"material": "YCu₂ on GaN(000-1)", "family": "contacts to nitride semiconductors", "design": {"semiconductor": "GaN", "face": "(000-1)", "contact": "YCu2"}, "name": "YCu₂ on GaN(000-1)", "semiconductor": "GaN", "semiconductor_face": "(000-1)", "contact": "YCu2", "contact_structure": "relaxed from COD 2310298", "contact_space_group": "Imma", "spin": "none, so any magnetic order is left out", "terminating_element": null, "segregated_element": null, "method": "Periodic cells of alternating semiconductor and contact, each with two interfaces and its own orientation of the contact, which takes the strain. The learned potential PET-MAD chose each cell's endings and arrangement. Our DFT code then relaxed all but the semiconductor's middle in r²SCAN (PAW, 480 eV). A barrier joins r²SCAN's Fermi level to the bulk's HSE06 band edges through the electrostatic potential in that middle, with spin–orbit coupling in the valence edge. It is the named face's, and the interface energy is the mean of that face's and the opposite one's. The interface energy is against the bulk semiconductor and the strained contact, whose strain energy is the learned potential's, at the chemical potentials given, which are in the middle of any range that is left free, and against the pure element for any added atoms. That with no reservoir has each cell at the potentials that favour it least, of those that the two crystals allow. A relaxation has settled once its forces are under 0.12 eV/Å and the next step promises under 0.03 eV, or once they are under 0.35 eV/Å and two steps have gained under 0.03 eV.", "check_against_measurements": {"summary": "This method failed its comparison with measurements on such contacts. Against published electron barriers of 13 contacts on GaN and AlN, it was 1.16 eV off (root mean square), though studies of n-type and p-type layers differ by more than that among themselves. Within one study, the difference between two contacts was 1.00 eV off, which is worse than the 0.42 eV of predicting none. AlGaN₂, BN, most compounds and interface energies are unchecked. That comparison came before the search was made to favour stoichiometric faces, and a rerun of most of its cases was still worse than predicting none. The calculated gaps of GaN and AlN are 3.15 and 5.61 eV, against a measured 3.43 (Liu et al., MRS Proceedings) and 6.02 (Physical Review B 82, 075208, 2010). So these values are this method's, and aren't known to be a real contact's.", "properties": {}}, "notes": ["on this polar face the barrier is rough, as the potential's slope in the semiconductor's middle is followed in a straight line to the face", "every interface is clean and at 0 K; the search lets the outer 3 to 4 Å of each crystal mix, which for a reactive metal can take up most or all of the contact, as that may be only 11 Å thick", "the search is short and can miss the lowest arrangement, and the barriers have no image lowering or band bending", "the k-mesh is shifted to leave out the zone's centre, so states at a band's very edge aren't sampled; a negative barrier means that the Fermi level lies in the band, and its size is rough", "VASP supplied the band edges' small steps from the k-mesh to the true extrema, and the spin–orbit shift", "in choosing the cells, any more or less N than a stoichiometric face has was priced at whichever end of the semiconductor's range of chemical potentials favours it least", "the search could add or remove outer atoms, so the element that meets the contact needn't be the one that usually ends this face"], "caution": "Some of these results are doubtful; see the notes after them.", "electron_barrier_eV": 0.83, "hole_barrier_eV": 2.33, "hse06_band_gap_eV": 3.15, "interface_energy_J_per_m2": 0.23, "interface_energy_with_no_reservoir_J_per_m2": 0.77, "values_are": "means over the cells", "cells_without_a_result": 0, "barrier_standard_error_eV": 0.34, "barrier_standard_error_is": "from these cells' scatter", "chemical_potentials_against_the_elements_eV": {"Ga": -0.65, "N": -0.65, "Y": -0.39, "Cu": -0.19}, "cells": [{"contact_face": "(101)", "contact_strains_percent": [6.5, 0.4], "area_angstrom2": 61.6, "formula": "Cu24Ga55N59Y18", "electron_barrier_eV": 0.69, "hole_barrier_eV": 2.47, "interface_energy_J_per_m2": -0.12, "rough_electron_barrier_at_the_opposite_face_eV": 1.27, "depth_of_the_deepest_atom_whose_bonding_differs_from_the_bulks_angstrom": 5.1, "k_mesh": [6, 2, 1], "largest_force_eV_per_angstrom": 0.223, "relaxation_settled": false, "thickest_mixed_layer_angstrom": 0.5, "contact_atoms": 42, "contact_atoms_over_3.6_angstrom_from_the_semiconductors": 24, "structure_from_the_learned_potential": {"lattice_angstrom": [[4.783, 2.761, 0.0], [-7.971, 8.284, 0.0], [-0.793, -0.833, 34.379]], "species": ["Cu", "Cu", "Cu", "Cu", "Cu", "Cu", "Cu", "Cu", "Y", "Y", "Y", "N", "N", "Y", "N", "Y", "N", "Ga", "Ga", "N", "N", "Ga", "N", "Ga", "N", "Ga", "N", "N", "Ga", "Ga", "Ga", "Ga", "Ga", "Ga", "Ga", "Ga", "Ga", "N", "N", "N", "N", "N", "N", "N", "Ga", "Ga", "Ga", "Ga", "Ga", "Ga", "Ga", "N", "N", "N", "N", "N", "N", "N", "Ga", "Ga", "Ga", "Ga", "Ga", "Ga", "Ga", "N", "N", "N", "N", "N", "N", "N", "Ga", "Ga", "Ga", "Ga", "Ga", "Ga", "Ga", "N", "N", "N", "N", "N", "N", "N", "Ga", "Ga", "Ga", "Ga", "Ga", "Ga", "Ga", "N", "N", "N", "N", "N", "N", "N", "Ga", "Ga", "Ga", "Ga", "Ga", "Ga", "Ga", "N", "N", "N", "N", "N", "N", "N", "Ga", "Ga", "Ga", "Ga", "Ga", "Ga", "Y", "N", "N", "N", "N", "N", "N", "N", "Y", "Y", "Y", "Y", "Cu", "Cu", "Cu", "Cu", "Cu", "Cu", "Cu", "Cu", "Y", "Y", "Y", "Y", "Cu", "Cu", "Cu", "Cu", "Cu", "Cu", "Cu", "Cu", "Y", "Y", "Y", "Y"], "cartesian_positions_angstrom": [[-6.93, 8.448, -13.502], [-3.06, 6.856, -13.192], [3.379, 3.464, -13.464], [-1.381, 5.107, -13.229], [-2.771, 9.206, -12.386], [1.931, 2.038, -12.157], [-4.142, 3.395, -12.884], [-1.788, 2.774, -12.406], [0.669, 4.201, -10.571], [-4.939, 8.144, -10.899], [-0.39, 0.453, -10.787], [-3.063, 9.295, -10.236], [1.5, 1.488, -10.196], [-1.427, 7.696, -10.45], [-4.451, 6.165, -10.028], [-2.855, 4.834, -10.807], [-1.036, 5.49, -9.68], [-3.14, 9.258, -8.244], [1.583, 1.096, -8.234], [-4.772, 8.323, -7.628], [0.044, 0.048, -7.579], [-4.645, 6.413, -8.099], [-1.522, 8.176, -7.627], [-0.013, 3.92, -7.533], [-1.534, 2.787, -7.33], [3.175, 3.834, -8.275], [1.616, 2.882, -7.437], [-3.15, 5.441, -7.374], [-1.412, 6.175, -7.864], [-3.091, 3.562, -8.202], [-4.786, 8.301, -5.603], [-3.205, 5.514, -5.466], [-1.59, 8.281, -5.56], [-1.598, 2.746, -5.423], [-0.011, 5.528, -5.473], [0.018, 0.018, -5.588], [1.646, 2.753, -5.472], [-6.365, 9.2, -4.896], [-4.803, 6.459, -4.924], [-3.176, 9.208, -4.937], [-3.2, 3.678, -4.841], [-1.603, 6.458, -4.878], [3.221, 3.669, -4.864], [0.027, 3.671, -4.858], [-6.377, 9.204, -2.917], [-4.783, 6.443, -2.917], [-3.188, 9.204, -2.917], [-3.188, 3.682, -2.917], [-1.594, 6.443, -2.917], [3.188, 3.682, -2.917], [0.0, 3.682, -2.917], [-4.783, 8.284, -2.277], [-3.188, 5.522, -2.277], [-1.594, 8.284, -2.277], [-1.594, 2.761, -2.277], [0.0, 5.522, -2.277], [0.0, 0.0, -2.277], [1.594, 2.761, -2.277], [-4.783, 8.284, -0.32], [-3.188, 5.522, -0.32], [-1.594, 8.284, -0.32], [-1.594, 2.761, -0.32], [0.0, 5.522, -0.32], [0.0, 0.0, -0.32], [1.594, 2.761, -0.32], [-6.377, 9.204, 0.32], [-4.783, 6.443, 0.32], [-3.188, 9.204, 0.32], [-3.188, 3.682, 0.32], [-1.594, 6.443, 0.32], [3.188, 3.682, 0.32], [0.0, 3.682, 0.32], [-6.377, 9.204, 2.277], [-4.783, 6.443, 2.277], [-3.188, 9.204, 2.277], [-3.188, 3.682, 2.277], [-1.594, 6.443, 2.277], [3.188, 3.682, 2.277], [0.0, 3.682, 2.277], [-4.783, 8.284, 2.917], [-3.188, 5.522, 2.917], [-1.594, 8.284, 2.917], [-1.594, 2.761, 2.917], [0.0, 5.522, 2.917], [0.0, 0.0, 2.917], [1.594, 2.761, 2.917], [-4.793, 8.288, 4.855], [-3.184, 5.522, 4.859], [-1.597, 8.281, 4.856], [-1.588, 2.762, 4.867], [0.009, 5.53, 4.864], [-0.002, 0.005, 4.853], [1.598, 2.768, 4.858], [-6.387, 9.212, 5.519], [-4.787, 6.447, 5.492], [-3.198, 9.207, 5.501], [-3.178, 3.684, 5.522], [-1.592, 6.443, 5.515], [3.193, 3.677, 5.527], [0.008, 3.686, 5.514], [-4.756, 6.426, 7.414], [-3.202, 9.223, 7.423], [1.561, 0.939, 7.452], [0.026, 3.684, 7.447], [3.202, 3.68, 7.47], [-1.614, 6.422, 7.459], [-3.185, 3.713, 7.472], [-4.807, 8.281, 8.051], [-1.599, 8.302, 8.052], [-1.572, 2.771, 8.093], [0.0, 5.517, 8.106], [-3.202, 5.539, 8.141], [-3.183, 11.027, 8.162], [1.612, 2.77, 8.15], [-4.905, 8.308, 9.937], [-1.653, 8.375, 9.938], [-1.544, 2.746, 10.006], [0.022, 5.489, 10.023], [1.677, 2.825, 10.103], [-3.178, 10.928, 10.128], [-3.227, 5.578, 10.473], [-3.301, 9.06, 10.791], [3.282, 3.691, 10.787], [-3.127, 3.414, 10.802], [0.034, 3.671, 10.847], [-1.297, 6.65, 10.831], [1.558, 0.982, 10.838], [-5.141, 6.683, 11.024], [-0.074, 1.848, 12.354], [-4.914, 8.542, 12.673], [-1.424, 7.994, 12.639], [1.147, 5.328, 12.762], [-3.689, 5.771, 13.852], [-1.463, 4.594, 13.828], [2.575, 2.968, 13.872], [-2.836, 10.221, 13.953], [-1.465, 2.325, 14.853], [1.092, 1.246, 14.945], [-0.48, 6.646, 14.943], [-3.07, 7.854, 14.989], [-2.697, 4.866, 16.255], [3.665, 2.105, 16.246], [0.694, 3.977, 16.086], [-5.655, 6.775, 16.181], [1.028, 1.197, 17.412], [-0.614, 6.76, 17.382], [-1.386, 2.273, 17.296], [-3.027, 7.784, 17.44], [-1.338, 4.734, 18.792], [-2.75, 10.049, 18.514], [-3.908, 5.78, 18.695], [2.444, 3.042, 18.55], [1.308, 5.597, 19.184], [-5.106, 8.425, 19.589], [-0.194, 2.167, 19.958], [-1.64, 7.522, 20.027]]}, "structure_relaxed_in_r2scan": {"lattice_angstrom": [[4.783, 2.761, 0.0], [-7.971, 8.284, 0.0], [-1.183, -1.31, 34.377]], "species": ["Cu", "Cu", "Cu", "Cu", "Cu", "Cu", "Cu", "Cu", "Y", "Y", "Y", "N", "N", "Y", "N", "Y", "N", "Ga", "Ga", "N", "N", "Ga", "N", "Ga", "N", "Ga", "N", "N", "Ga", "Ga", "Ga", "Ga", "Ga", "Ga", "Ga", "Ga", "Ga", "N", "N", "N", "N", "N", "N", "N", "Ga", "Ga", "Ga", "Ga", "Ga", "Ga", "Ga", "N", "N", "N", "N", "N", "N", "N", "Ga", "Ga", "Ga", "Ga", "Ga", "Ga", "Ga", "N", "N", "N", "N", "N", "N", "N", "Ga", "Ga", "Ga", "Ga", "Ga", "Ga", "Ga", "N", "N", "N", "N", "N", "N", "N", "Ga", "Ga", "Ga", "Ga", "Ga", "Ga", "Ga", "N", "N", "N", "N", "N", "N", "N", "Ga", "Ga", "Ga", "Ga", "Ga", "Ga", "Ga", "N", "N", "N", "N", "N", "N", "N", "Ga", "Ga", "Ga", "Ga", "Ga", "Ga", "Y", "N", "N", "N", "N", "N", "N", "N", "Y", "Y", "Y", "Y", "Cu", "Cu", "Cu", "Cu", "Cu", "Cu", "Cu", "Cu", "Y", "Y", "Y", "Y", "Cu", "Cu", "Cu", "Cu", "Cu", "Cu", "Cu", "Cu", "Y", "Y", "Y", "Y"], "cartesian_positions_angstrom": [[-6.796, 8.742, -13.524], [-2.656, 7.097, -13.339], [3.558, 3.802, -13.399], [-0.49, 5.867, -13.225], [-2.58, 9.423, -12.432], [1.666, 2.467, -12.073], [-3.068, 2.333, -12.702], [-0.769, 3.275, -12.55], [0.589, 4.635, -10.312], [-4.912, 8.314, -11.091], [-0.423, 0.568, -10.7], [-3.14, 9.442, -10.236], [1.536, 1.379, -10.169], [-1.487, 7.924, -10.319], [-4.41, 6.344, -10.136], [-2.886, 5.028, -11.119], [-1.245, 5.76, -9.872], [-3.162, 9.29, -8.224], [1.624, 1.009, -8.232], [-4.737, 8.307, -7.585], [0.037, 0.045, -7.534], [-4.559, 6.454, -8.184], [-1.478, 8.22, -7.698], [-0.054, 3.456, -7.956], [-1.677, 2.725, -7.267], [3.059, 3.747, -8.171], [1.623, 2.712, -7.319], [-3.061, 5.504, -7.406], [-1.259, 6.142, -7.915], [-3.02, 3.738, -8.269], [-4.77, 8.29, -5.587], [-3.19, 5.515, -5.491], [-1.587, 8.282, -5.615], [-1.624, 2.75, -5.396], [-0.032, 5.537, -5.56], [0.018, 0.012, -5.568], [1.614, 2.742, -5.43], [-6.356, 9.173, -4.86], [-4.8, 6.448, -4.91], [-3.173, 9.202, -4.926], [-3.231, 3.682, -4.841], [-1.609, 6.47, -4.862], [3.215, 3.66, -4.831], [0.0, 3.701, -4.852], [-6.377, 9.204, -2.917], [-4.783, 6.443, -2.917], [-3.188, 9.204, -2.917], [-3.188, 3.682, -2.917], [-1.594, 6.443, -2.917], [3.188, 3.682, -2.917], [0.0, 3.682, -2.917], [-4.783, 8.284, -2.277], [-3.188, 5.522, -2.277], [-1.594, 8.284, -2.277], [-1.594, 2.761, -2.277], [0.0, 5.522, -2.277], [0.0, 0.0, -2.277], [1.594, 2.761, -2.277], [-4.783, 8.284, -0.32], [-3.188, 5.522, -0.32], [-1.594, 8.284, -0.32], [-1.594, 2.761, -0.32], [0.0, 5.522, -0.32], [0.0, 0.0, -0.32], [1.594, 2.761, -0.32], [-6.377, 9.204, 0.32], [-4.783, 6.443, 0.32], [-3.188, 9.204, 0.32], [-3.188, 3.682, 0.32], [-1.594, 6.443, 0.32], [3.188, 3.682, 0.32], [0.0, 3.682, 0.32], [-6.377, 9.204, 2.277], [-4.783, 6.443, 2.277], [-3.188, 9.204, 2.277], [-3.188, 3.682, 2.277], [-1.594, 6.443, 2.277], [3.188, 3.682, 2.277], [0.0, 3.682, 2.277], [-4.783, 8.284, 2.917], [-3.188, 5.522, 2.917], [-1.594, 8.284, 2.917], [-1.594, 2.761, 2.917], [0.0, 5.522, 2.917], [0.0, 0.0, 2.917], [1.594, 2.761, 2.917], [-4.79, 8.285, 4.864], [-3.184, 5.519, 4.867], [-1.596, 8.276, 4.867], [-1.593, 2.762, 4.877], [0.005, 5.527, 4.874], [-0.005, 0.006, 4.861], [1.595, 2.766, 4.866], [-6.385, 9.209, 5.506], [-4.783, 6.442, 5.488], [-3.193, 9.209, 5.49], [-3.184, 3.684, 5.521], [-1.594, 6.438, 5.517], [3.189, 3.679, 5.52], [0.006, 3.684, 5.508], [-4.759, 6.425, 7.431], [-3.199, 9.218, 7.427], [1.563, 0.935, 7.454], [0.022, 3.685, 7.458], [3.198, 3.676, 7.478], [-1.615, 6.42, 7.481], [-3.187, 3.708, 7.487], [-4.805, 8.284, 8.039], [-1.6, 8.299, 8.045], [-1.574, 2.767, 8.08], [0.001, 5.516, 8.102], [-3.203, 5.533, 8.154], [-3.182, 11.027, 8.134], [1.607, 2.765, 8.131], [-4.903, 8.316, 9.938], [-1.654, 8.378, 9.95], [-1.548, 2.733, 10.013], [0.026, 5.48, 10.049], [1.666, 2.82, 10.107], [-3.176, 10.933, 10.121], [-3.228, 5.564, 10.524], [-3.302, 9.075, 10.753], [3.281, 3.679, 10.752], [-3.123, 3.396, 10.811], [0.026, 3.659, 10.817], [-1.299, 6.655, 10.81], [1.553, 0.981, 10.812], [-5.143, 6.691, 10.989], [-0.088, 1.848, 12.367], [-4.911, 8.534, 12.674], [-1.394, 7.969, 12.667], [1.17, 5.383, 12.835], [-3.648, 5.762, 13.786], [-1.442, 4.509, 13.836], [2.545, 2.95, 13.853], [-2.825, 10.186, 13.933], [-1.512, 2.265, 14.891], [1.155, 1.196, 14.873], [-0.584, 6.567, 14.975], [-3.104, 7.831, 14.946], [-2.809, 4.827, 16.207], [3.674, 2.193, 16.222], [0.58, 3.895, 16.224], [-5.692, 6.734, 16.162], [1.145, 1.067, 17.281], [-0.606, 6.63, 17.398], [-1.725, 2.308, 17.325], [-3.12, 7.761, 17.366], [-1.383, 4.564, 18.651], [-2.782, 9.996, 18.487], [-4.005, 5.718, 18.591], [2.314, 2.977, 18.569], [1.182, 5.663, 19.551], [-5.131, 8.359, 19.495], [-0.205, 1.83, 19.619], [-1.768, 7.48, 19.897]]}}, {"contact_face": "(010)", "contact_strains_percent": [1.0, -1.2], "area_angstrom2": 61.6, "formula": "Cu31Ga56N60Y20", "electron_barrier_eV": 1.81, "hole_barrier_eV": 1.35, "interface_energy_J_per_m2": 0.36, "rough_electron_barrier_at_the_opposite_face_eV": 0.59, "depth_of_the_deepest_atom_whose_bonding_differs_from_the_bulks_angstrom": 5.2, "k_mesh": [4, 4, 1], "largest_force_eV_per_angstrom": 0.07, "relaxation_settled": true, "thickest_mixed_layer_angstrom": 1.8, "contact_atoms": 51, "contact_atoms_over_3.6_angstrom_from_the_semiconductors": 30, "structure_from_the_learned_potential": {"lattice_angstrom": [[6.377, 5.523, 0.0], [-7.971, 2.761, 0.0], [2.029, -0.158, 37.451]], "species": ["Cu", "Cu", "Cu", "Cu", "Cu", "Ga", "Cu", "Cu", "N", "Y", "N", "N", "Y", "Y", "Y", "N", "Ga", "N", "Ga", "N", "N", "Ga", "N", "Ga", "N", "Ga", "N", "N", "Ga", "Ga", "Ga", "Ga", "Ga", "Ga", "Ga", "Ga", "Ga", "N", "N", "N", "N", "N", "N", "N", "Ga", "Ga", "Ga", "Ga", "Ga", "Ga", "Ga", "N", "N", "N", "N", "N", "N", "N", "Ga", "Ga", "Ga", "Ga", "Ga", "Ga", "Ga", "N", "N", "N", "N", "N", "N", "N", "Ga", "Ga", "Ga", "Ga", "Ga", "Ga", "Ga", "N", "N", "N", "N", "N", "N", "N", "Ga", "Ga", "Ga", "Ga", "Ga", "Ga", "Ga", "N", "N", "N", "N", "N", "N", "N", "Ga", "Ga", "Ga", "Ga", "Ga", "Ga", "Ga", "N", "N", "N", "N", "N", "N", "N", "Ga", "Ga", "Ga", "Ga", "Ga", "Ga", "N", "N", "N", "N", "N", "N", "N", "Y", "Y", "Y", "Y", "Cu", "Cu", "Cu", "Cu", "Cu", "Cu", "Cu", "Cu", "Y", "Y", "Y", "Y", "Cu", "Cu", "Cu", "Cu", "Cu", "Cu", "Cu", "Cu", "Y", "Y", "Y", "Y", "Cu", "Cu", "Cu", "Cu", "Cu", "Cu", "Cu", "Cu", "Y", "Y", "Y", "Y"], "cartesian_positions_angstrom": [[-0.404, 3.719, -13.429], [-3.559, 1.007, -13.408], [0.367, 6.106, -13.367], [-2.822, 3.303, -12.889], [4.401, 4.798, -12.681], [1.171, 1.986, -12.531], [-4.426, 5.295, -12.501], [-7.524, 2.356, -12.435], [0.017, 6.511, -11.477], [1.498, 4.675, -11.093], [-2.982, 3.034, -10.712], [2.347, 2.411, -10.816], [-5.169, 2.862, -10.839], [-1.86, 5.227, -10.876], [-1.203, 1.876, -10.663], [-0.282, 3.799, -10.053], [2.979, 3.237, -9.046], [2.877, 5.263, -9.233], [-3.171, 3.444, -8.694], [-3.172, 5.374, -8.983], [-4.945, 2.6, -8.292], [-0.104, 3.584, -8.183], [-1.763, 2.567, -7.653], [1.524, 6.177, -8.134], [6.131, 5.369, -7.544], [-2.16, 0.526, -7.738], [1.58, 2.648, -7.641], [-0.113, 5.416, -7.458], [-6.573, 3.518, -7.903], [-2.05, 6.136, -7.615], [-4.772, 2.747, -5.308], [-3.162, 5.566, -5.575], [-1.626, 2.74, -5.607], [-0.017, 5.496, -5.494], [-0.059, -0.022, -5.478], [1.628, 2.802, -5.617], [3.193, 5.521, -5.578], [-6.382, 3.689, -4.994], [3.18, 3.686, -4.891], [-3.19, 3.686, -4.917], [-1.544, 6.465, -4.805], [-1.593, 0.945, -4.854], [-0.01, 3.639, -4.941], [1.587, 6.432, -4.893], [-6.377, 3.682, -2.917], [3.188, 3.682, -2.917], [-3.188, 3.682, -2.917], [-1.594, 6.443, -2.917], [-1.594, 0.92, -2.917], [0.0, 3.682, -2.917], [1.594, 6.443, -2.917], [-4.783, 2.761, -2.277], [-3.188, 5.522, -2.277], [-1.594, 2.761, -2.277], [0.0, 5.522, -2.277], [0.0, 0.0, -2.277], [1.594, 2.761, -2.277], [3.188, 5.522, -2.277], [-4.783, 2.761, -0.32], [-3.188, 5.522, -0.32], [-1.594, 2.761, -0.32], [0.0, 5.522, -0.32], [0.0, 0.0, -0.32], [1.594, 2.761, -0.32], [3.188, 5.522, -0.32], [-6.377, 3.682, 0.32], [3.188, 3.682, 0.32], [-3.188, 3.682, 0.32], [-1.594, 6.443, 0.32], [-1.594, 0.92, 0.32], [0.0, 3.682, 0.32], [1.594, 6.443, 0.32], [-6.377, 3.682, 2.277], [3.188, 3.682, 2.277], [-3.188, 3.682, 2.277], [-1.594, 6.443, 2.277], [-1.594, 0.92, 2.277], [0.0, 3.682, 2.277], [1.594, 6.443, 2.277], [-4.783, 2.761, 2.917], [-3.188, 5.522, 2.917], [-1.594, 2.761, 2.917], [0.0, 5.522, 2.917], [0.0, 0.0, 2.917], [1.594, 2.761, 2.917], [3.188, 5.522, 2.917], [-4.78, 2.76, 4.873], [-3.184, 5.528, 4.874], [-1.588, 2.765, 4.868], [0.001, 5.526, 4.879], [0.0, -0.004, 4.869], [1.591, 2.764, 4.874], [3.184, 5.53, 4.869], [-6.38, 3.68, 5.51], [3.188, 3.688, 5.508], [-3.184, 3.681, 5.51], [-1.598, 6.45, 5.503], [-1.594, 0.922, 5.507], [-0.002, 3.678, 5.5], [1.6, 6.448, 5.503], [-1.591, 0.924, 7.445], [3.198, 3.695, 7.455], [0.009, 3.75, 7.464], [-3.184, 3.669, 7.456], [-6.39, 3.686, 7.459], [1.535, 6.425, 7.47], [-1.543, 6.41, 7.471], [-0.0, 5.525, 8.103], [-3.182, 5.52, 8.067], [1.591, 2.772, 8.069], [-4.789, 2.761, 8.079], [3.188, 5.553, 8.104], [-1.569, 2.753, 8.107], [6.354, 5.514, 8.114], [1.619, 2.795, 9.985], [-3.174, 5.478, 9.982], [-4.821, 2.781, 10.001], [3.116, 5.569, 10.012], [-1.506, 2.81, 10.017], [-1.601, 8.214, 10.032], [3.176, 3.705, 10.631], [-3.155, 3.679, 10.648], [-6.392, 3.669, 10.65], [-1.587, 0.921, 11.002], [-1.86, 6.546, 10.936], [1.824, 6.624, 10.951], [0.046, 3.406, 10.964], [-0.0, 5.539, 11.636], [-3.178, 2.239, 12.35], [4.426, 4.335, 12.348], [0.442, 1.691, 12.396], [-4.697, 4.53, 14.108], [-2.233, 4.915, 14.142], [-5.479, 2.174, 14.177], [-1.458, 7.306, 14.254], [1.684, 3.588, 14.583], [2.506, 5.852, 14.645], [-1.496, 0.825, 14.726], [-0.71, 3.119, 14.741], [-3.276, 2.853, 16.003], [-0.042, 5.601, 15.983], [1.105, 1.112, 16.027], [4.255, 3.808, 15.99], [2.5, 5.891, 17.35], [-0.703, 3.127, 17.386], [-1.459, 0.792, 17.386], [1.715, 3.573, 17.389], [-2.264, 4.94, 18.067], [-5.459, 2.182, 18.088], [-4.678, 4.51, 18.091], [-1.484, 7.263, 18.072], [0.7, 1.512, 19.47], [3.892, 4.285, 19.408], [-2.885, 2.4, 19.436], [0.328, 5.191, 19.444], [-1.487, 7.263, 20.776], [-4.677, 4.509, 20.765], [-5.462, 2.19, 20.814], [-2.257, 4.928, 20.736], [1.728, 3.55, 21.458], [-1.464, 0.796, 21.472], [-0.667, 3.105, 21.546], [2.461, 5.904, 21.605], [-3.213, 2.954, 22.822], [-0.212, 5.582, 22.906], [1.1, 1.04, 22.967], [4.279, 3.848, 22.791]]}, "structure_relaxed_in_r2scan": {"lattice_angstrom": [[6.377, 5.523, 0.0], [-7.971, 2.761, 0.0], [2.115, -0.373, 37.498]], "species": ["Cu", "Cu", "Cu", "Cu", "Cu", "Ga", "Cu", "Cu", "N", "Y", "N", "N", "Y", "Y", "Y", "N", "Ga", "N", "Ga", "N", "N", "Ga", "N", "Ga", "N", "Ga", "N", "N", "Ga", "Ga", "Ga", "Ga", "Ga", "Ga", "Ga", "Ga", "Ga", "N", "N", "N", "N", "N", "N", "N", "Ga", "Ga", "Ga", "Ga", "Ga", "Ga", "Ga", "N", "N", "N", "N", "N", "N", "N", "Ga", "Ga", "Ga", "Ga", "Ga", "Ga", "Ga", "N", "N", "N", "N", "N", "N", "N", "Ga", "Ga", "Ga", "Ga", "Ga", "Ga", "Ga", "N", "N", "N", "N", "N", "N", "N", "Ga", "Ga", "Ga", "Ga", "Ga", "Ga", "Ga", "N", "N", "N", "N", "N", "N", "N", "Ga", "Ga", "Ga", "Ga", "Ga", "Ga", "Ga", "N", "N", "N", "N", "N", "N", "N", "Ga", "Ga", "Ga", "Ga", "Ga", "Ga", "N", "N", "N", "N", "N", "N", "N", "Y", "Y", "Y", "Y", "Cu", "Cu", "Cu", "Cu", "Cu", "Cu", "Cu", "Cu", "Y", "Y", "Y", "Y", "Cu", "Cu", "Cu", "Cu", "Cu", "Cu", "Cu", "Cu", "Y", "Y", "Y", "Y", "Cu", "Cu", "Cu", "Cu", "Cu", "Cu", "Cu", "Cu", "Y", "Y", "Y", "Y"], "cartesian_positions_angstrom": [[-0.491, 3.909, -13.418], [-3.724, 1.193, -13.432], [0.273, 6.266, -13.276], [-2.906, 3.479, -13.301], [4.233, 4.977, -12.702], [1.059, 2.156, -12.534], [-4.477, 5.446, -12.575], [-7.717, 2.424, -12.358], [-0.145, 6.601, -11.396], [1.395, 4.79, -11.016], [-3.181, 2.943, -10.333], [2.376, 2.543, -10.87], [-5.158, 2.98, -11.13], [-2.003, 5.171, -10.863], [-1.431, 1.87, -10.712], [-0.372, 3.77, -10.085], [2.952, 3.287, -9.03], [2.835, 5.341, -9.171], [-3.273, 3.476, -8.495], [-3.209, 5.419, -8.945], [-4.904, 2.637, -7.629], [-0.165, 3.576, -8.208], [-1.774, 2.584, -7.559], [1.495, 6.23, -8.035], [6.108, 5.377, -7.519], [-2.148, 0.566, -7.703], [1.538, 2.671, -7.657], [-0.143, 5.419, -7.46], [-6.607, 3.539, -7.885], [-2.064, 6.157, -7.599], [-4.775, 2.74, -5.546], [-3.162, 5.542, -5.55], [-1.635, 2.75, -5.562], [-0.017, 5.497, -5.481], [-0.044, -0.015, -5.446], [1.618, 2.787, -5.604], [3.194, 5.523, -5.541], [-6.377, 3.69, -4.966], [3.18, 3.681, -4.887], [-3.21, 3.674, -4.895], [-1.544, 6.465, -4.793], [-1.589, 0.941, -4.833], [-0.008, 3.646, -4.921], [1.585, 6.438, -4.887], [-6.377, 3.682, -2.917], [3.188, 3.682, -2.917], [-3.188, 3.682, -2.917], [-1.594, 6.443, -2.917], [-1.594, 0.92, -2.917], [0.0, 3.682, -2.917], [1.594, 6.443, -2.917], [-4.783, 2.761, -2.277], [-3.188, 5.522, -2.277], [-1.594, 2.761, -2.277], [0.0, 5.522, -2.277], [0.0, 0.0, -2.277], [1.594, 2.761, -2.277], [3.188, 5.522, -2.277], [-4.783, 2.761, -0.32], [-3.188, 5.522, -0.32], [-1.594, 2.761, -0.32], [0.0, 5.522, -0.32], [0.0, 0.0, -0.32], [1.594, 2.761, -0.32], [3.188, 5.522, -0.32], [-6.377, 3.682, 0.32], [3.188, 3.682, 0.32], [-3.188, 3.682, 0.32], [-1.594, 6.443, 0.32], [-1.594, 0.92, 0.32], [0.0, 3.682, 0.32], [1.594, 6.443, 0.32], [-6.377, 3.682, 2.277], [3.188, 3.682, 2.277], [-3.188, 3.682, 2.277], [-1.594, 6.443, 2.277], [-1.594, 0.92, 2.277], [0.0, 3.682, 2.277], [1.594, 6.443, 2.277], [-4.783, 2.761, 2.917], [-3.188, 5.522, 2.917], [-1.594, 2.761, 2.917], [0.0, 5.522, 2.917], [0.0, 0.0, 2.917], [1.594, 2.761, 2.917], [3.188, 5.522, 2.917], [-4.781, 2.757, 4.876], [-3.184, 5.526, 4.878], [-1.589, 2.763, 4.871], [0.0, 5.524, 4.883], [-0.0, -0.006, 4.872], [1.59, 2.761, 4.877], [3.185, 5.527, 4.872], [-6.38, 3.679, 5.51], [3.189, 3.686, 5.507], [-3.185, 3.68, 5.508], [-1.598, 6.448, 5.502], [-1.593, 0.921, 5.504], [-0.001, 3.676, 5.496], [1.601, 6.446, 5.5], [-1.59, 0.92, 7.448], [3.197, 3.692, 7.458], [0.008, 3.746, 7.469], [-3.184, 3.668, 7.46], [-6.39, 3.68, 7.464], [1.536, 6.422, 7.475], [-1.543, 6.409, 7.48], [0.002, 5.522, 8.098], [-3.182, 5.518, 8.07], [1.592, 2.768, 8.066], [-4.787, 2.759, 8.083], [3.19, 5.548, 8.096], [-1.571, 2.75, 8.102], [6.356, 5.512, 8.116], [1.62, 2.788, 9.986], [-3.176, 5.475, 9.991], [-4.822, 2.779, 10.013], [3.116, 5.565, 10.011], [-1.513, 2.804, 10.019], [-1.601, 8.216, 10.045], [3.174, 3.701, 10.635], [-3.155, 3.678, 10.665], [-6.39, 3.67, 10.667], [-1.594, 0.922, 10.971], [-1.853, 6.538, 10.947], [1.808, 6.61, 10.948], [0.047, 3.418, 10.949], [-0.001, 5.53, 11.642], [-3.172, 2.217, 12.345], [4.41, 4.341, 12.344], [0.44, 1.722, 12.402], [-4.694, 4.553, 14.063], [-2.247, 4.907, 14.126], [-5.471, 2.183, 14.168], [-1.454, 7.329, 14.253], [1.678, 3.599, 14.574], [2.521, 5.848, 14.655], [-1.506, 0.836, 14.704], [-0.707, 3.117, 14.734], [-3.271, 2.866, 16.033], [-0.039, 5.596, 16.001], [1.103, 1.124, 16.055], [4.24, 3.81, 16.019], [2.505, 5.895, 17.343], [-0.696, 3.131, 17.408], [-1.471, 0.808, 17.386], [1.699, 3.59, 17.398], [-2.268, 4.956, 18.057], [-5.467, 2.201, 18.084], [-4.665, 4.518, 18.088], [-1.474, 7.28, 18.069], [0.71, 1.536, 19.492], [3.885, 4.309, 19.422], [-2.887, 2.387, 19.447], [0.359, 5.206, 19.468], [-1.497, 7.273, 20.78], [-4.683, 4.512, 20.751], [-5.485, 2.193, 20.834], [-2.283, 4.952, 20.712], [1.69, 3.54, 21.483], [-1.487, 0.811, 21.499], [-0.701, 3.135, 21.515], [2.465, 5.885, 21.646], [-3.314, 2.932, 22.8], [-0.206, 5.615, 22.919], [1.063, 1.017, 23.005], [4.247, 3.808, 22.782]]}}, {"contact_face": "(011)", "contact_strains_percent": [6.0, -2.4], "area_angstrom2": 44.0, "formula": "Cu25Ga44N46Y15", "electron_barrier_eV": 0.29, "hole_barrier_eV": 2.86, "interface_energy_J_per_m2": 0.46, "rough_electron_barrier_at_the_opposite_face_eV": 1.14, "depth_of_the_deepest_atom_whose_bonding_differs_from_the_bulks_angstrom": 5.2, "k_mesh": [6, 4, 1], "largest_force_eV_per_angstrom": 0.078, "relaxation_settled": true, "thickest_mixed_layer_angstrom": 1.9, "contact_atoms": 40, "contact_atoms_over_3.6_angstrom_from_the_semiconductors": 26, "structure_from_the_learned_potential": {"lattice_angstrom": [[4.783, 2.761, 0.0], [-6.377, 5.523, 0.0], [5.488, -2.915, 40.386]], "species": ["Cu", "Cu", "Cu", "Cu", "Cu", "Y", "Ga", "Y", "Cu", "N", "Y", "Y", "N", "N", "Ga", "N", "N", "Ga", "Ga", "N", "Ga", "Ga", "N", "Ga", "N", "Ga", "N", "N", "Ga", "N", "Ga", "Ga", "Ga", "Ga", "Ga", "N", "N", "N", "N", "N", "Ga", "Ga", "Ga", "Ga", "Ga", "N", "N", "N", "N", "N", "Ga", "Ga", "Ga", "Ga", "Ga", "N", "N", "N", "N", "N", "Ga", "Ga", "Ga", "Ga", "Ga", "N", "N", "N", "N", "N", "Ga", "Ga", "Ga", "Ga", "Ga", "N", "N", "N", "N", "N", "Ga", "Ga", "Ga", "Ga", "Ga", "N", "N", "N", "N", "N", "Ga", "Ga", "Ga", "Ga", "Ga", "N", "N", "N", "N", "N", "Y", "Y", "Y", "Cu", "Cu", "Cu", "Cu", "Cu", "Cu", "Y", "Cu", "Y", "Y", "Y", "Cu", "Cu", "Cu", "Cu", "Cu", "Cu", "Cu", "Cu", "Y", "Y", "Y", "Y", "Cu", "Cu", "Cu", "Cu"], "cartesian_positions_angstrom": [[1.809, 5.452, -15.842], [-5.168, 6.666, -15.745], [-4.213, 4.68, -14.834], [-3.154, 6.978, -14.559], [1.453, 3.29, -14.639], [-1.16, 4.776, -14.664], [-3.394, 2.803, -13.397], [-0.755, 1.448, -13.728], [-1.081, 7.119, -13.17], [-1.597, 3.535, -12.861], [-3.004, 5.346, -11.632], [1.728, 2.908, -11.467], [-1.205, 6.613, -11.274], [3.754, 3.871, -11.471], [-1.377, 2.923, -10.976], [-4.391, 6.559, -10.377], [-2.959, 3.596, -10.119], [-1.318, 8.362, -10.568], [0.294, 5.522, -10.939], [0.114, 3.79, -10.134], [-4.516, 6.527, -8.447], [-3.027, 3.666, -8.207], [-1.464, 8.276, -8.646], [0.131, 3.705, -8.204], [0.114, 5.561, -7.503], [3.478, 3.586, -7.663], [-3.083, 5.54, -7.545], [1.716, 2.745, -7.538], [-1.476, 6.542, -7.866], [-1.446, 2.744, -7.484], [-3.197, 5.526, -5.54], [-1.577, 2.794, -5.5], [0.039, 5.517, -5.506], [-0.043, -0.008, -5.525], [1.586, 2.73, -5.533], [-4.796, 6.422, -4.9], [-3.176, 3.698, -4.894], [-1.585, 6.416, -4.885], [3.147, 3.705, -4.857], [0.022, 3.682, -4.89], [-4.783, 6.443, -2.917], [-3.188, 3.682, -2.917], [-1.594, 6.443, -2.917], [3.188, 3.682, -2.917], [0.0, 3.682, -2.917], [-3.188, 5.522, -2.277], [-1.594, 2.761, -2.277], [0.0, 5.522, -2.277], [0.0, 0.0, -2.277], [1.594, 2.761, -2.277], [-3.188, 5.522, -0.32], [-1.594, 2.761, -0.32], [0.0, 5.522, -0.32], [0.0, 0.0, -0.32], [1.594, 2.761, -0.32], [-4.783, 6.443, 0.32], [-3.188, 3.682, 0.32], [-1.594, 6.443, 0.32], [3.188, 3.682, 0.32], [0.0, 3.682, 0.32], [-4.783, 6.443, 2.277], [-3.188, 3.682, 2.277], [-1.594, 6.443, 2.277], [3.188, 3.682, 2.277], [0.0, 3.682, 2.277], [-3.188, 5.522, 2.917], [-1.594, 2.761, 2.917], [0.0, 5.522, 2.917], [0.0, 0.0, 2.917], [1.594, 2.761, 2.917], [-3.186, 5.534, 4.86], [-1.596, 2.763, 4.862], [-0.005, 5.528, 4.856], [0.008, -0.0, 4.86], [1.594, 2.758, 4.855], [-4.781, 6.444, 5.534], [-3.197, 3.693, 5.501], [-1.594, 6.449, 5.536], [3.19, 3.672, 5.5], [0.005, 3.686, 5.506], [3.189, 3.649, 7.425], [-3.216, 3.709, 7.425], [0.012, 3.689, 7.434], [-4.773, 6.445, 7.475], [-1.589, 6.46, 7.477], [-1.619, 2.751, 7.988], [0.001, 5.525, 8.124], [1.594, 2.761, 8.13], [-3.171, 5.527, 8.154], [0.006, 0.024, 8.156], [-1.675, 2.708, 9.852], [-0.012, 5.448, 10.057], [1.525, 2.775, 10.07], [-3.09, 5.549, 10.091], [0.023, 0.096, 10.097], [-0.124, 3.609, 10.659], [3.148, 3.718, 10.812], [-3.173, 3.657, 10.812], [-1.54, 6.538, 10.828], [-4.682, 6.442, 10.882], [-4.725, 4.381, 12.436], [-1.384, 2.994, 12.532], [2.886, 2.159, 12.641], [0.836, 4.235, 13.789], [-1.362, 5.407, 14.082], [0.465, 1.451, 14.092], [-3.571, 5.587, 14.798], [2.862, 4.029, 14.993], [-3.66, 3.214, 15.543], [-1.47, 7.638, 15.896], [1.918, 1.956, 15.966], [-0.638, 3.587, 16.049], [2.264, 4.049, 17.934], [-3.4, 5.319, 17.897], [-0.237, 5.75, 18.006], [0.568, 1.653, 18.03], [-0.797, 3.552, 18.925], [-1.62, 7.664, 18.749], [-3.066, 3.296, 19.964], [2.486, 1.861, 19.858], [1.129, 3.791, 20.601], [-4.41, 5.183, 20.801], [-1.425, 5.69, 20.812], [-0.531, 1.315, 20.777], [-3.219, 3.054, 22.934], [2.231, 2.002, 22.802], [-5.798, 5.016, 22.906], [-0.405, 3.568, 22.436], [-1.41, 5.399, 23.796], [-0.688, 1.548, 23.916]]}, "structure_relaxed_in_r2scan": {"lattice_angstrom": [[4.783, 2.761, 0.0], [-6.377, 5.523, 0.0], [5.43, -2.868, 40.456]], "species": ["Cu", "Cu", "Cu", "Cu", "Cu", "Y", "Ga", "Y", "Cu", "N", "Y", "Y", "N", "N", "Ga", "N", "N", "Ga", "Ga", "N", "Ga", "Ga", "N", "Ga", "N", "Ga", "N", "N", "Ga", "N", "Ga", "Ga", "Ga", "Ga", "Ga", "N", "N", "N", "N", "N", "Ga", "Ga", "Ga", "Ga", "Ga", "N", "N", "N", "N", "N", "Ga", "Ga", "Ga", "Ga", "Ga", "N", "N", "N", "N", "N", "Ga", "Ga", "Ga", "Ga", "Ga", "N", "N", "N", "N", "N", "Ga", "Ga", "Ga", "Ga", "Ga", "N", "N", "N", "N", "N", "Ga", "Ga", "Ga", "Ga", "Ga", "N", "N", "N", "N", "N", "Ga", "Ga", "Ga", "Ga", "Ga", "N", "N", "N", "N", "N", "Y", "Y", "Y", "Cu", "Cu", "Cu", "Cu", "Cu", "Cu", "Y", "Cu", "Y", "Y", "Y", "Cu", "Cu", "Cu", "Cu", "Cu", "Cu", "Cu", "Cu", "Y", "Y", "Y", "Y", "Cu", "Cu", "Cu", "Cu"], "cartesian_positions_angstrom": [[1.877, 5.408, -15.841], [-5.11, 6.66, -15.729], [-4.121, 4.694, -14.878], [-2.996, 6.974, -14.699], [1.517, 3.258, -14.628], [-1.068, 4.758, -14.666], [-3.344, 2.83, -13.426], [-0.73, 1.458, -13.739], [-0.952, 7.105, -13.205], [-1.579, 3.584, -12.854], [-2.981, 5.37, -11.664], [1.718, 2.927, -11.485], [-1.191, 6.622, -11.324], [3.749, 3.893, -11.503], [-1.366, 2.945, -10.979], [-4.358, 6.597, -10.419], [-2.95, 3.636, -10.123], [-1.298, 8.386, -10.634], [0.301, 5.556, -10.92], [0.132, 3.815, -10.139], [-4.532, 6.54, -8.479], [-3.024, 3.689, -8.203], [-1.475, 8.303, -8.75], [0.129, 3.739, -8.198], [0.105, 5.6, -7.5], [3.513, 3.576, -7.672], [-3.089, 5.563, -7.544], [1.717, 2.764, -7.545], [-1.491, 6.64, -7.802], [-1.438, 2.755, -7.487], [-3.204, 5.529, -5.542], [-1.575, 2.784, -5.503], [0.035, 5.519, -5.507], [-0.049, -0.015, -5.554], [1.593, 2.73, -5.54], [-4.797, 6.427, -4.883], [-3.177, 3.698, -4.885], [-1.588, 6.405, -4.856], [3.142, 3.708, -4.832], [0.021, 3.679, -4.883], [-4.783, 6.443, -2.917], [-3.188, 3.682, -2.917], [-1.594, 6.443, -2.917], [3.188, 3.682, -2.917], [0.0, 3.682, -2.917], [-3.188, 5.522, -2.277], [-1.594, 2.761, -2.277], [0.0, 5.522, -2.277], [0.0, 0.0, -2.277], [1.594, 2.761, -2.277], [-3.188, 5.522, -0.32], [-1.594, 2.761, -0.32], [0.0, 5.522, -0.32], [0.0, 0.0, -0.32], [1.594, 2.761, -0.32], [-4.783, 6.443, 0.32], [-3.188, 3.682, 0.32], [-1.594, 6.443, 0.32], [3.188, 3.682, 0.32], [0.0, 3.682, 0.32], [-4.783, 6.443, 2.277], [-3.188, 3.682, 2.277], [-1.594, 6.443, 2.277], [3.188, 3.682, 2.277], [0.0, 3.682, 2.277], [-3.188, 5.522, 2.917], [-1.594, 2.761, 2.917], [0.0, 5.522, 2.917], [0.0, 0.0, 2.917], [1.594, 2.761, 2.917], [-3.188, 5.531, 4.866], [-1.597, 2.76, 4.869], [-0.006, 5.524, 4.865], [0.006, -0.004, 4.867], [1.592, 2.754, 4.862], [-4.781, 6.441, 5.524], [-3.197, 3.69, 5.495], [-1.595, 6.445, 5.528], [3.189, 3.671, 5.494], [0.002, 3.682, 5.502], [3.187, 3.647, 7.433], [-3.216, 3.703, 7.434], [0.008, 3.682, 7.449], [-4.773, 6.439, 7.482], [-1.591, 6.454, 7.489], [-1.621, 2.746, 7.986], [0.002, 5.52, 8.105], [1.593, 2.755, 8.114], [-3.174, 5.522, 8.139], [0.005, 0.021, 8.134], [-1.677, 2.702, 9.866], [-0.01, 5.455, 10.063], [1.535, 2.762, 10.078], [-3.102, 5.543, 10.112], [0.016, 0.079, 10.106], [-0.119, 3.605, 10.627], [3.145, 3.704, 10.788], [-3.176, 3.655, 10.789], [-1.534, 6.526, 10.78], [-4.695, 6.436, 10.854], [-4.752, 4.366, 12.491], [-1.363, 3.01, 12.54], [2.818, 2.202, 12.728], [0.795, 4.388, 13.783], [-1.472, 5.43, 14.062], [0.4, 1.392, 14.126], [-3.634, 5.607, 14.834], [2.8, 4.052, 14.999], [-3.644, 3.263, 15.598], [-1.502, 7.628, 15.94], [1.884, 1.954, 15.997], [-0.616, 3.602, 16.027], [2.262, 4.06, 17.946], [-3.393, 5.289, 17.964], [-0.278, 5.755, 17.982], [0.547, 1.652, 18.038], [-0.794, 3.564, 18.882], [-1.637, 7.671, 18.778], [-2.996, 3.289, 20.041], [2.512, 1.864, 19.916], [1.17, 3.8, 20.646], [-4.344, 5.181, 20.858], [-1.334, 5.673, 20.809], [-0.501, 1.365, 20.795], [-3.182, 3.066, 23.004], [2.337, 1.977, 22.833], [-5.748, 5.023, 22.94], [-0.333, 3.584, 22.511], [-1.374, 5.442, 23.842], [-0.608, 1.557, 23.915]]}}, {"contact_face": "(001)", "contact_strains_percent": [6.5, -1.2], "area_angstrom2": 61.6, "formula": "Cu32Ga56N60Y20", "electron_barrier_eV": 0.52, "hole_barrier_eV": 2.63, "interface_energy_J_per_m2": 0.24, "rough_electron_barrier_at_the_opposite_face_eV": 0.83, "k_mesh": [4, 4, 1], "largest_force_eV_per_angstrom": 0.106, "relaxation_settled": true, "thickest_mixed_layer_angstrom": 0.0, "contact_atoms": 52, "contact_atoms_over_3.6_angstrom_from_the_semiconductors": 33, "structure_from_the_learned_potential": {"lattice_angstrom": [[6.377, 5.523, 0.0], [-7.971, 2.761, 0.0], [4.214, 0.329, 37.713]], "species": ["Cu", "Cu", "Cu", "Cu", "Cu", "Cu", "Cu", "Cu", "Y", "Y", "Y", "N", "Y", "N", "N", "N", "Ga", "Ga", "Ga", "Ga", "N", "N", "N", "N", "N", "N", "Ga", "N", "Ga", "Ga", "Ga", "Ga", "Ga", "Ga", "Ga", "Ga", "Ga", "N", "N", "N", "N", "N", "N", "N", "Ga", "Ga", "Ga", "Ga", "Ga", "Ga", "Ga", "N", "N", "N", "N", "N", "N", "N", "Ga", "Ga", "Ga", "Ga", "Ga", "Ga", "Ga", "N", "N", "N", "N", "N", "N", "N", "Ga", "Ga", "Ga", "Ga", "Ga", "Ga", "Ga", "N", "N", "N", "N", "N", "N", "N", "Ga", "Ga", "Ga", "Ga", "Ga", "Ga", "Ga", "N", "N", "N", "N", "N", "N", "N", "Ga", "Ga", "Ga", "Ga", "Ga", "Ga", "Ga", "N", "N", "N", "N", "N", "N", "N", "Ga", "Ga", "Ga", "Ga", "Ga", "Ga", "Ga", "N", "N", "N", "N", "N", "N", "N", "Y", "Y", "Y", "Y", "Cu", "Cu", "Cu", "Cu", "Cu", "Cu", "Cu", "Cu", "Y", "Y", "Y", "Y", "Cu", "Cu", "Cu", "Cu", "Cu", "Cu", "Cu", "Cu", "Y", "Y", "Y", "Y", "Cu", "Cu", "Cu", "Cu", "Cu", "Cu", "Cu", "Cu", "Y", "Y", "Y", "Y"], "cartesian_positions_angstrom": [[-7.122, 3.418, -13.238], [2.056, 4.196, -13.255], [-1.933, 5.53, -13.158], [-3.358, 2.041, -13.128], [-1.245, 1.271, -12.231], [-3.925, 6.115, -11.985], [0.08, 4.942, -11.934], [-5.236, 2.674, -11.676], [1.494, 2.506, -10.84], [2.706, 5.749, -10.652], [-1.754, 7.582, -10.654], [-1.651, 1.116, -10.193], [-2.063, 3.459, -10.775], [3.338, 3.706, -10.18], [-6.302, 3.138, -10.086], [-0.009, 4.061, -10.134], [3.253, 3.622, -8.251], [-1.561, 1.007, -8.226], [-6.336, 3.573, -8.205], [0.012, 3.741, -8.222], [1.606, 2.726, -7.628], [3.208, 5.521, -7.598], [-1.618, 8.28, -7.52], [-1.553, 2.791, -7.485], [-3.224, 5.499, -7.4], [-0.015, 5.517, -7.405], [1.579, 6.465, -7.639], [-4.769, 2.787, -7.389], [-1.635, 6.388, -7.959], [-3.194, 3.683, -8.155], [-4.778, 2.806, -5.43], [-3.207, 5.517, -5.463], [-1.582, 2.763, -5.53], [-0.026, 5.493, -5.42], [0.0, 0.013, -5.524], [1.592, 2.755, -5.603], [3.229, 5.499, -5.511], [-6.39, 3.698, -4.89], [3.163, 3.677, -4.898], [-3.166, 3.679, -4.862], [-1.605, 6.456, -4.878], [-1.592, 0.921, -4.897], [0.015, 3.656, -4.887], [1.608, 6.436, -4.92], [-6.377, 3.682, -2.917], [3.188, 3.682, -2.917], [-3.188, 3.682, -2.917], [-1.594, 6.443, -2.917], [-1.594, 0.92, -2.917], [0.0, 3.682, -2.917], [1.594, 6.443, -2.917], [-4.783, 2.761, -2.277], [-3.188, 5.522, -2.277], [-1.594, 2.761, -2.277], [0.0, 5.522, -2.277], [0.0, 0.0, -2.277], [1.594, 2.761, -2.277], [3.188, 5.522, -2.277], [-4.783, 2.761, -0.32], [-3.188, 5.522, -0.32], [-1.594, 2.761, -0.32], [0.0, 5.522, -0.32], [0.0, 0.0, -0.32], [1.594, 2.761, -0.32], [3.188, 5.522, -0.32], [-6.377, 3.682, 0.32], [3.188, 3.682, 0.32], [-3.188, 3.682, 0.32], [-1.594, 6.443, 0.32], [-1.594, 0.92, 0.32], [0.0, 3.682, 0.32], [1.594, 6.443, 0.32], [-6.377, 3.682, 2.277], [3.188, 3.682, 2.277], [-3.188, 3.682, 2.277], [-1.594, 6.443, 2.277], [-1.594, 0.92, 2.277], [0.0, 3.682, 2.277], [1.594, 6.443, 2.277], [-4.783, 2.761, 2.917], [-3.188, 5.522, 2.917], [-1.594, 2.761, 2.917], [0.0, 5.522, 2.917], [0.0, 0.0, 2.917], [1.594, 2.761, 2.917], [3.188, 5.522, 2.917], [-4.779, 2.759, 4.861], [-3.189, 5.519, 4.86], [-1.592, 2.771, 4.858], [0.006, 5.526, 4.86], [-0.001, 0.001, 4.862], [1.592, 2.765, 4.862], [3.187, 5.531, 4.859], [-6.372, 3.68, 5.505], [3.189, 3.689, 5.502], [-3.189, 3.678, 5.525], [-1.593, 6.437, 5.503], [-1.597, 0.932, 5.506], [-0.002, 3.69, 5.522], [1.595, 6.445, 5.534], [3.185, 3.696, 7.43], [-6.367, 3.675, 7.437], [-1.589, 6.422, 7.433], [-1.605, 0.951, 7.437], [-3.187, 3.666, 7.465], [-0.001, 3.705, 7.463], [1.597, 6.449, 7.48], [6.357, 5.515, 8.03], [1.594, 2.76, 8.065], [-3.201, 5.516, 8.078], [3.203, 5.528, 8.12], [-4.781, 2.763, 8.151], [0.004, 5.543, 8.155], [-1.582, 2.778, 8.151], [-1.66, 8.225, 9.916], [1.588, 2.706, 9.974], [-3.27, 5.515, 9.983], [3.253, 5.501, 10.049], [-4.84, 2.791, 10.1], [0.01, 5.588, 10.114], [-1.504, 2.832, 10.101], [-6.474, 3.649, 10.659], [-1.659, 6.444, 10.742], [3.144, 3.659, 10.743], [0.09, 3.735, 10.789], [-1.561, 0.969, 10.82], [-3.166, 3.703, 10.848], [1.673, 6.431, 10.852], [-3.235, 1.911, 12.418], [1.65, 4.228, 12.476], [0.263, 0.72, 12.589], [-2.342, 5.38, 12.694], [0.454, 6.921, 13.811], [-5.027, 3.943, 13.833], [4.272, 5.064, 13.884], [-0.886, 3.059, 13.867], [1.139, 2.353, 14.861], [2.334, 5.928, 14.906], [-1.651, 7.194, 14.912], [-2.942, 3.558, 14.938], [3.693, 3.336, 16.035], [-0.255, 4.799, 16.029], [-1.435, 1.301, 16.211], [-5.492, 2.696, 16.318], [1.152, 2.452, 17.298], [-2.829, 3.805, 17.328], [-1.711, 7.077, 17.325], [2.298, 5.719, 17.312], [4.276, 5.022, 18.511], [0.288, 6.375, 18.521], [-0.833, 3.13, 18.518], [-4.826, 4.519, 18.525], [0.513, 0.63, 19.666], [-3.466, 2.004, 19.668], [1.718, 4.066, 19.791], [-2.275, 5.455, 19.78], [4.311, 5.169, 20.919], [0.321, 6.499, 20.918], [-4.883, 4.406, 20.929], [-0.88, 3.008, 20.933], [1.09, 2.308, 22.148], [-2.878, 3.713, 22.082], [2.315, 5.832, 22.11], [-1.669, 7.237, 22.07], [3.683, 3.416, 23.312], [-0.274, 4.772, 23.366], [-1.55, 1.347, 23.389], [-5.48, 2.67, 23.273]]}, "structure_relaxed_in_r2scan": {"lattice_angstrom": [[6.377, 5.523, 0.0], [-7.971, 2.761, 0.0], [4.188, 0.286, 37.647]], "species": ["Cu", "Cu", "Cu", "Cu", "Cu", "Cu", "Cu", "Cu", "Y", "Y", "Y", "N", "Y", "N", "N", "N", "Ga", "Ga", "Ga", "Ga", "N", "N", "N", "N", "N", "N", "Ga", "N", "Ga", "Ga", "Ga", "Ga", "Ga", "Ga", "Ga", "Ga", "Ga", "N", "N", "N", "N", "N", "N", "N", "Ga", "Ga", "Ga", "Ga", "Ga", "Ga", "Ga", "N", "N", "N", "N", "N", "N", "N", "Ga", "Ga", "Ga", "Ga", "Ga", "Ga", "Ga", "N", "N", "N", "N", "N", "N", "N", "Ga", "Ga", "Ga", "Ga", "Ga", "Ga", "Ga", "N", "N", "N", "N", "N", "N", "N", "Ga", "Ga", "Ga", "Ga", "Ga", "Ga", "Ga", "N", "N", "N", "N", "N", "N", "N", "Ga", "Ga", "Ga", "Ga", "Ga", "Ga", "Ga", "N", "N", "N", "N", "N", "N", "N", "Ga", "Ga", "Ga", "Ga", "Ga", "Ga", "Ga", "N", "N", "N", "N", "N", "N", "N", "Y", "Y", "Y", "Y", "Cu", "Cu", "Cu", "Cu", "Cu", "Cu", "Cu", "Cu", "Y", "Y", "Y", "Y", "Cu", "Cu", "Cu", "Cu", "Cu", "Cu", "Cu", "Cu", "Y", "Y", "Y", "Y", "Cu", "Cu", "Cu", "Cu", "Cu", "Cu", "Cu", "Cu", "Y", "Y", "Y", "Y"], "cartesian_positions_angstrom": [[-7.079, 3.457, -13.215], [2.129, 4.276, -13.215], [-1.881, 5.569, -13.132], [-3.327, 2.043, -13.116], [-1.212, 1.309, -12.211], [-3.88, 6.137, -11.933], [0.144, 5.053, -11.851], [-5.206, 2.661, -11.619], [1.54, 2.536, -10.853], [2.745, 5.776, -10.615], [-1.723, 7.624, -10.672], [-1.624, 1.166, -10.191], [-1.981, 3.5, -10.743], [3.362, 3.742, -10.154], [-6.297, 3.196, -10.076], [0.071, 4.033, -10.102], [3.276, 3.62, -8.229], [-1.541, 1.013, -8.214], [-6.351, 3.567, -8.184], [0.033, 3.743, -8.193], [1.623, 2.728, -7.597], [3.208, 5.532, -7.584], [-1.619, 8.278, -7.5], [-1.541, 2.794, -7.468], [-3.211, 5.496, -7.388], [-0.006, 5.508, -7.376], [1.566, 6.467, -7.645], [-4.774, 2.784, -7.374], [-1.627, 6.337, -8.153], [-3.205, 3.687, -8.187], [-4.778, 2.808, -5.437], [-3.197, 5.519, -5.489], [-1.582, 2.761, -5.538], [-0.035, 5.498, -5.435], [-0.006, 0.002, -5.551], [1.593, 2.753, -5.599], [3.224, 5.501, -5.517], [-6.393, 3.697, -4.873], [3.167, 3.679, -4.882], [-3.165, 3.682, -4.845], [-1.605, 6.456, -4.854], [-1.595, 0.917, -4.881], [0.013, 3.659, -4.868], [1.606, 6.439, -4.892], [-6.377, 3.682, -2.917], [3.188, 3.682, -2.917], [-3.188, 3.682, -2.917], [-1.594, 6.443, -2.917], [-1.594, 0.92, -2.917], [0.0, 3.682, -2.917], [1.594, 6.443, -2.917], [-4.783, 2.761, -2.277], [-3.188, 5.522, -2.277], [-1.594, 2.761, -2.277], [0.0, 5.522, -2.277], [0.0, 0.0, -2.277], [1.594, 2.761, -2.277], [3.188, 5.522, -2.277], [-4.783, 2.761, -0.32], [-3.188, 5.522, -0.32], [-1.594, 2.761, -0.32], [0.0, 5.522, -0.32], [0.0, 0.0, -0.32], [1.594, 2.761, -0.32], [3.188, 5.522, -0.32], [-6.377, 3.682, 0.32], [3.188, 3.682, 0.32], [-3.188, 3.682, 0.32], [-1.594, 6.443, 0.32], [-1.594, 0.92, 0.32], [0.0, 3.682, 0.32], [1.594, 6.443, 0.32], [-6.377, 3.682, 2.277], [3.188, 3.682, 2.277], [-3.188, 3.682, 2.277], [-1.594, 6.443, 2.277], [-1.594, 0.92, 2.277], [0.0, 3.682, 2.277], [1.594, 6.443, 2.277], [-4.783, 2.761, 2.917], [-3.188, 5.522, 2.917], [-1.594, 2.761, 2.917], [0.0, 5.522, 2.917], [0.0, 0.0, 2.917], [1.594, 2.761, 2.917], [3.188, 5.522, 2.917], [-4.781, 2.756, 4.869], [-3.191, 5.516, 4.868], [-1.594, 2.768, 4.867], [0.004, 5.523, 4.868], [-0.003, -0.003, 4.87], [1.59, 2.761, 4.871], [3.185, 5.528, 4.867], [-6.375, 3.676, 5.501], [3.189, 3.685, 5.496], [-3.191, 3.676, 5.518], [-1.595, 6.434, 5.5], [-1.598, 0.928, 5.5], [-0.003, 3.687, 5.514], [1.593, 6.443, 5.525], [3.184, 3.689, 7.44], [-6.372, 3.669, 7.448], [-1.592, 6.418, 7.446], [-1.606, 0.944, 7.446], [-3.189, 3.663, 7.474], [-0.003, 3.701, 7.472], [1.594, 6.444, 7.488], [6.355, 5.509, 8.029], [1.593, 2.755, 8.049], [-3.202, 5.512, 8.075], [3.201, 5.524, 8.102], [-4.783, 2.76, 8.137], [0.002, 5.538, 8.14], [-1.584, 2.773, 8.131], [-1.661, 8.226, 9.937], [1.588, 2.708, 9.983], [-3.266, 5.51, 10.002], [3.243, 5.497, 10.059], [-4.836, 2.783, 10.109], [0.009, 5.572, 10.131], [-1.516, 2.816, 10.108], [-6.472, 3.648, 10.643], [-1.658, 6.436, 10.73], [3.143, 3.657, 10.721], [0.085, 3.718, 10.76], [-1.568, 0.958, 10.795], [-3.168, 3.695, 10.824], [1.67, 6.429, 10.82], [-3.264, 1.926, 12.459], [1.652, 4.205, 12.523], [0.282, 0.729, 12.615], [-2.348, 5.411, 12.721], [0.434, 6.886, 13.795], [-5.005, 4.035, 13.809], [4.265, 5.056, 13.881], [-0.874, 3.095, 13.868], [1.148, 2.379, 14.856], [2.324, 5.925, 14.893], [-1.651, 7.224, 14.906], [-2.942, 3.571, 14.923], [3.702, 3.348, 16.067], [-0.247, 4.827, 16.066], [-1.43, 1.317, 16.184], [-5.493, 2.713, 16.268], [1.142, 2.426, 17.286], [-2.821, 3.798, 17.316], [-1.705, 7.115, 17.326], [2.311, 5.754, 17.299], [4.282, 5.045, 18.501], [0.305, 6.414, 18.505], [-0.83, 3.107, 18.499], [-4.823, 4.504, 18.497], [0.524, 0.627, 19.654], [-3.463, 2.015, 19.645], [1.724, 4.069, 19.718], [-2.26, 5.449, 19.729], [4.316, 5.157, 20.902], [0.331, 6.484, 20.898], [-4.866, 4.412, 20.896], [-0.862, 3.003, 20.907], [1.111, 2.315, 22.105], [-2.853, 3.727, 22.046], [2.326, 5.818, 22.072], [-1.668, 7.217, 22.044], [3.701, 3.412, 23.297], [-0.254, 4.757, 23.326], [-1.528, 1.336, 23.368], [-5.458, 2.672, 23.241]]}}], "notes_on_the_results": {"notes": ["in cell 1 one or more of the contact's atoms have at least four N neighbours, as in their nitride, which the mixed layer's thickness can miss; the barrier is that of this reacted interface", "the relaxation of cell 1 stopped before it had settled, so those values aren't a fully relaxed interface's", "in 2 of its 4 cells the two crystals have mixed, so the interface isn't abrupt: the barrier there is that of the mixed layer found, and not of the contact's own crystal and face, and the interface energy includes the heat of that reaction, as far as this thin cell and short search let it go", "the search could add or remove atoms at the chemical potentials given, as if from a reservoir, and the interface energy includes what that gained; had the two crystals been their only source, with pure elements left over, the same cells would give 0.77 J/m², or less if those elements reacted in turn"]}, "run_times": ["structure search with the learned potential PET-MAD, 6 runs (114 to 168 atoms): 555 to 1,054 s each on 16 vCPUs (AMD EPYC).", "r²SCAN relaxation in our DFT code, 4 runs (130 to 168 atoms): 330 to 1,148 s each on 16 vCPUs (AMD EPYC, Intel Xeon).", "r²SCAN single point in our DFT code (156 atoms): 504 s on 16 vCPUs (AMD EPYC).", "r²SCAN single point in our DFT code, 3 runs (130 to 168 atoms): 256 to 289 s each on 16 vCPUs (AMD EPYC)."]}